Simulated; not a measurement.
{"formula": "Ni5O4(AsO4)2", "space_group": "C2", "property": "relaxed structure and formation energy", "method": {"name": "r²SCAN+U (U = 2.4 eV on Ni)", "program": "dft", "known_error": "On oxides and halides with a U in our tests, it missed measured formation enthalpies by 0.03 eV per atom and volumes by 1% on average. Its competing phases and elements may have used any of our builds. Put on one zero, their energies agreed within 0.13 meV per atom in nine of ten, but about one magnetic run in fifty ended in another state."}, "notes": ["A learned potential took the relaxation's first steps, and DFT finished it. No distortion of lower symmetry was looked for, except any that an order of spins or orbitals brings, so the crystal may be unstable against one.", "The hull is built from a list of measured and predicted phases of these elements, in the same method. Most of those were relaxed by a learned potential and then loosely by DFT, which in a few left the potential's cell as it was.", "The energies of the metals with a U, and of O₂, F₂ and Cl₂, each have a shift that is fitted to measured formation enthalpies.", "A label such as Ni1 counts that element's sites, in the structure's order.", "The formation energy is relative to Ni's fitted energy, black As (not its usual form) and O₂'s fitted energy.", "In our tests on oxides, the gap in r²SCAN with a U missed measured ones by 0.5 eV on average, and was about as often too wide as too narrow.", "r²SCAN+U can choose the wrong magnetic order, or give one to a crystal that really has none.", "With a U, an order of the d orbitals can distort a crystal far more than it really does."], "caution": "Some of these results are doubtful; see the notes after them.", "values": {"formation_energy_eV_per_atom": -1.14, "energy_above_hull_meV_per_atom": 96, "band_gap_eV": 0.12, "gap_is_direct": false, "least_direct_gap_eV": 0.36, "density_g_per_cm3": 5.22, "volume_Å3_per_atom": 10.64, "magnetic_order": "ferrimagnetic", "kind_of_order_is_decided_in_this_method": true, "net_moment_μB_per_formula_unit": 2.0, "dimensions_of_bonding": 3, "is_polar": true, "nearest_neighbours_Å": {"As–O": 1.68, "Ni–O": 1.85}, "neighbours": {"Ni1 and Ni2": "6 O at 1.85 to 2.15 Å [NiO₆ octahedron, uneven bonds, angles 78 to 98°]", "Ni3": "6 O (2 at 1.86, 2 at 1.90 and 2 at 2.17 Å) [NiO₆ octahedron, uneven bonds, angles 78 to 101°]", "Ni4": "6 O (2 at 1.85, 2 at 1.99 and 2 at 2.06 Å) [NiO₆ octahedron, uneven bonds, angles 86 to 95°]", "Ni5": "6 O (2 at 1.94, 2 at 2.03 and 2 at 2.10 Å) [NiO₆ octahedron, angles 84 to 96°]", "As": "4 O (1 at 1.68, 1 at 1.70 and 2 at 1.72 Å) [AsO₄ tetrahedron]", "O1 and O2": "3 Ni at 1.85 to 1.94 Å", "O3, O4 and O6": "1 As at 1.68 to 1.72 Å and 2 Ni at 1.97 to 2.15 Å", "O5": "1 As at 1.72 Å and 3 Ni (1 at 2.06, 1 at 2.10 and 1 at 2.17 Å)"}, "shortest_distances_of_other_pairs_Å": {"Ni–Ni": 2.86}, "lowest_mixture_of_other_formulas": [{"formula": "Ni17O4(AsO6)2(AsO4)4", "space_group": "P2_1/c", "share_of_atoms": 0.724, "formation_energy_eV_per_atom": -1.373, "structure_is_from": "the Materials Project"}, {"formula": "Ni3(AsO4)2", "space_group": "Cmce", "share_of_atoms": 0.171, "formation_energy_eV_per_atom": -1.414, "structure_is_from": "the Materials Project"}, {"formula": "O2", "share_of_atoms": 0.105}], "energy_above_that_mixture_meV_per_atom": 96}, "structure": {"cell": {"a": 9.328, "b": 8.63, "c": 5.054, "beta": 96.25}, "sites": [["Ni", "2a", 0, 0, 0], ["Ni", "2a", 0, 0.3314, 0], ["Ni", "2a", 0, 0.6637, 0], ["Ni", "2b", 0, 0.4887, 0.5], ["Ni", "2b", 0, 0.8428, 0.5], ["As", "4c", 0.1846, 0.1662, 0.5522], ["O", "4c", 0.0905, 0.4939, 0.8451], ["O", "4c", 0.0928, 0.8314, 0.8615], ["O", "4c", 0.1175, 0.1676, 0.8567], ["O", "4c", 0.1304, 0.009, 0.3735], ["O", "4c", 0.1305, 0.6623, 0.3836], ["O", "4c", 0.1309, 0.3276, 0.3768]], "relaxed_in": "r²SCAN+U (U = 2.4 eV on Ni)", "before_relaxation": {"source": "a calculated one from the Materials Project", "space_group": "C2/m", "cell": {"a": 9.408, "b": 8.86, "c": 5.119, "beta": 96.79}, "sites": [["Ni", "2a", 0, 0, 0], ["Ni", "4g", 0, 0.3377, 0], ["Ni", "4h", 0, 0.1771, 0.5], ["As", "4i", 0.3161, 0, 0.4467], ["O", "4i", 0.1278, 0, 0.39], ["O", "4i", 0.3767, 0, 0.1369], ["O", "8j", 0.0902, 0.1674, 0.8588], ["O", "8j", 0.1303, 0.341, 0.3765]]}}, "notes_on_the_results": {"notes": ["The crystal's relaxation began in space group C2/m with 19 atoms in the primitive cell, and didn't keep that symmetry.", "Through their 6 O, Ni1 and Ni2 each share edges with 4 Ni, and corners with 4 As. Through its 6 O, Ni3 shares edges with 6 Ni, and corners with 2 As. Through their 6 O, Ni4 and Ni5 each share edges with 5 Ni, and corners with 4 As. Through its 4 O, As shares corners with 9 Ni.", "Another structure of this formula, one from the Materials Project in space group C2/m, lies 1 meV per atom above the crystal, which counts as a tie, and has nearly the same volume.", "Occupations of the d shells' natural orbitals, out of 1 for each spin, with U = 2.4 eV on Ni: Ni3, majority 1.00 × 3, 0.99, 0.67 and minority 1.00, 0.99, 0.98, 0.36, 0.17; Ni1, majority 1.00 × 3, 0.99, 0.78 and minority 1.00 × 2, 0.99, 0.25, 0.15; Ni2, majority 1.00, 0.99 × 3, 0.71 and minority 1.00 × 3, 0.29, 0.17; Ni5, majority 1.00 × 3, 0.99, 0.97 and minority 1.00, 0.97, 0.96, 0.21, 0.13. Other sites are left out.", "The electrons with a U may settle in several states, and this is the lowest that a search found in this cell. The orbitals with a U have less symmetry than the starting structure, and the atoms were free to follow.", "The band gap is indirect, from a point near k = (0.97, 0.03, −0.08) to the zone-boundary point k = (0, 0, 0.5). Both edges of the gap belong to the majority spin. The least direct gap within one spin lies at a point near k = (0.42, 0, 0.19). Here k is in the reciprocal axes of the conventional cell."]}, "run_times": {"relaxation_and_ground_state": ["r²SCAN+U single point, 9 runs (19 atoms): from 16 s (147 k-points, light settings) to 31 s (48 k-points, spin-polarised) on 4 vCPUs (AMD EPYC), summing to 3.3 min.", "r²SCAN+U single point, 42 runs (spin-polarised): from 11 s (19 atoms, 147 k-points, light settings) to 97 s (38 atoms, 224 k-points) on 16 vCPUs, summing to 18 min.", "r²SCAN+U search for the lowest filling of the orbitals, 4 runs (19 atoms, 12 k-points, spin-polarised, light settings): 21 s to 1.8 min each on 4 vCPUs (AMD EPYC), summing to 3.3 min.", "r²SCAN+U relaxation, 5 runs (spin-polarised): from 36 s (19 atoms, 196 k-points, 6 steps) to 1.9 min (19 atoms, 196 k-points, 13 steps) on 16 vCPUs (AMD EPYC), summing to 5.7 min.", "r²SCAN+U single point with band energies, 2 runs (19 atoms, 448 k-points, spin-polarised): 71 s (bands at 191 k-points) and 2.5 min (bands at 66 k-points) on 16 vCPUs.", "Together these used 7.9 vCPU-hours."]}}